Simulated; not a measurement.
{"formula": "Cd5ZnO6", "space_group": "C2/m", "property": "Bader charges", "method": {"name": "r²SCAN, with Bader's analysis of the density", "program": "our DFT code", "known_error": "In our tests on over 100 crystals, our DFT code's and VASP's mean charges of an element differed by 0.01 e in the median, and by about 0.3 e at most, in perchlorates, where our DFT code's match a calculation with all the electrons."}, "notes": ["A Bader charge is not an oxidation state: in a salt it's usually smaller, and in an alloy it also counts how the atoms share the space.", "Our own script averages the atoms' charges, and gives any maximum of the density on a bond between two like atoms of a non-metal or metalloid to those atoms.", "The remaining notes are on the crystal's structure and ground state.", "The gap of an oxide of Zn, Cd, In or tetravalent Sn in r²SCAN is often half the real one."], "values": {"mean_charges_e": {"Cd": 1.25, "Zn": 1.31, "O": -1.26}, "mean_basin_volumes_Å3": {"Cd": 13.7, "Zn": 9.4, "O": 12.0}}, "structure": {"cell": {"a": 5.679, "b": 9.861, "c": 5.672, "beta": 109.41}, "sites": [["Cd", "2a", 0, 0, 0], ["Cd", "4g", 0, 0.334, 0], ["Cd", "4h", 0, 0.1668, 0.5], ["Zn", "2d", 0, 0.5, 0.5], ["O", "4i", 0.2675, 0, 0.7306], ["O", "8j", 0.2413, 0.3411, 0.7446]], "relaxed_in": "r²SCAN", "starting_structure": "a calculated one from the Alexandria database"}, "ground_state": {"method": "r²SCAN", "program": "our DFT code", "energy_above_hull_meV_per_atom": 43, "magnetic_order": "none"}, "run_times": {"this_property": ["Our DFT code, r²SCAN single point with Bader charges (12 atoms, 294 k-points): 19 s on 4 vCPUs (AMD EPYC)."]}}